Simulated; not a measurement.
{"formula": "Cd4OS3", "space_group": "Pmn2_1", "property": "point defect", "of": {"defect": "S vacancy", "site": ["S", "2a", 0, 0.1543, 0.6091]}, "method": {"name": "DD-RSH-CAM supercell at one k-point, with the atoms held where r²SCAN left them after a search in PBEsol, and corrected for its size", "program": "VASP 6.6.1, with our DFT code for the band gap and the permittivities, and pydefect 0.10.1 for the correction", "known_error": "Seven anion vacancies' levels were 0.2 eV from measured ones on average."}, "notes": ["In our tests on nine oxides of Zn, Cd or main-group metals, DD-RSH-CAM's gap was always wider than the measured one, by 0.7 eV on average. So this gap may be too wide, and levels may lie nearer one edge or both than is given.", "The remaining notes are on the crystal's structure and ground state.", "The gap of an oxide of Zn, Cd, In or tetravalent Sn in r²SCAN is often half the real one."], "caution": "Some of these results are doubtful; see the notes after them.", "structure": {"cell": {"a": 8.03, "b": 6.96, "c": 6.507}, "sites": [["Cd", "2a", 0, 0.1262, 0], ["Cd", "2a", 0, 0.8214, 0.4485], ["Cd", "4b", 0.2285, 0.6793, 0.0023], ["O", "2a", 0, 0.8263, 0.1096], ["S", "2a", 0, 0.1543, 0.6091], ["S", "4b", 0.2465, 0.3294, 0.1117]], "relaxed_in": "r²SCAN", "starting_structure": "a calculated one from the Alexandria database"}, "values": {"host_band_gap_eV": 2.34, "stable_charges": [2, 0], "further_charges_may_be_stable": true, "transition_levels": [{"charges": "+2/0", "above_valence_band_eV": 2.03, "below_conduction_band_eV": 0.3}]}, "ground_state": {"method": "r²SCAN", "program": "our DFT code", "energy_above_hull_meV_per_atom": 37, "magnetic_order": "none"}, "notes_on_the_results": {"notes": ["Charges from +2 to 0 were calculated, in a supercell of 48 atoms whose images lie 9.5 Å apart. There, at one mean-value k-point, away from Γ, VASP relaxed eight defect structures with PBEsol, and then, with r²SCAN, the best at each charge that the defect held. A relaxation stops, often at its first step in the second functional, once it is predicted to gain under 4 meV more in the first or 8 meV in the second, and that gain is counted. One that runs out of steps may have up to 50 meV left. The size correction (after Kumagai and Oba) uses a static permittivity of 9.5 to 10.3 by axis. Of two sites it is on the one that is lowest at a charge of +2, by 0.18 eV in PBEsol. Its other charges were started only there, and on another site its levels may differ.", "VASP then ran DD-RSH-CAM on three of the defect's structures and on the perfect cell, with the atoms held. Those are the states that were stable in r²SCAN or might become so, and the hybrid hasn't tested any other charge. The valence-band top is the perfect cell's highest level, moved by r²SCAN's step from its k-point to the true top, and the gap of 2.3 eV is DD-RSH-CAM's by our DFT code. DD-RSH-CAM's share of exact exchange falls from 100% at short range to 18% at long range, which is the inverse of the crystal's electronic permittivity, and is half way between at 0.4 Å.", "As the Fermi level rises through the gap, the defect's charge goes from +2 to 0. (+2/0) lies 2.03 eV above the valence-band top and 0.30 eV below the conduction-band bottom. It takes more than one electron at once (negative U), and there the charge +1 lies 0.22 eV higher by a hydrogen-like estimate. No negative state was found to be stable in the gap.", "Counting from the valence-band top, the study from r²SCAN's energies, in HSE06's gap of 1.8 eV, has (+2/0) at 1.45 eV. That puts (+2/0) 0.32 eV below HSE06's conduction-band bottom.", "At a charge of +2, its 4 nearest Cd (at first 2.56 Å away) move about 0.6 Å outwards. At a charge of 0, its 4 nearest Cd (at first 2.56 Å away) move by up to 0.6 Å outwards and 0.6 Å inwards.", "No run was made at a negative charge, since the search stops where PBEsol shows no level of the defect's own for more electrons, so such a state isn't ruled out."]}, "run_times": {"this_property": ["Our DFT code, r²SCAN DFPT permittivity and Born charges with their ground state (16 atoms, 72 k-points, 336-point k-mesh for the density and further k-points of its own for the field's response): 5.5 min on 16 vCPUs (AMD EPYC).", "Our DFT code, RPA@r²SCAN dielectric matrix at one q-point with its ground state (16 atoms, 2 k-points, 1,517 empty bands, 150 eV screening cutoff): 46 s on 16 vCPUs (AMD EPYC).", "Our DFT code, DD-RSH-CAM single point (16 atoms, 54 k-points): 4.8 min on 16 vCPUs (AMD EPYC).", "Our DFT code, r²SCAN single point (16 atoms, 36 k-points): 18 s on 4 vCPUs (AMD EPYC).", "Our DFT code, HSE06 single point (16 atoms, 54 k-points): 3.5 min on 16 vCPUs (AMD EPYC).", "Our DFT code, r²SCAN single point with band energies (16 atoms, 54 k-points, bands at 4 k-points): 21 s on 4 vCPUs (AMD EPYC).", "Our DFT code, r²SCAN DFPT Γ-point phonons, permittivity and Born charges with their ground state (16 atoms, 72 k-points, 336-point k-mesh for the density and further k-points of its own for the field's response): 6.7 min on 16 vCPUs (AMD EPYC).", "pydefect, finite-size charge corrections, 9 runs: 2 to 3 s each on 4 vCPUs (AMD EPYC), summing to 20 s.", "Its runs, timed or not, include those on the perfect crystal, and the semilocal search for the defect's structures."]}}